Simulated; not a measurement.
{"formula": "Sr2MnAlO6", "space_group": "Fm-3m", "property": "Bader charges", "method": {"name": "r²SCAN+U (U = 1.7 eV on Mn), with Bader's analysis of the density", "program": "our DFT code", "known_error": "In our tests on over 100 crystals, our DFT code's and VASP's mean charges of an element differed by 0.01 e in the median, and by about 0.3 e at most, in perchlorates, where our DFT code's match a calculation with all the electrons."}, "notes": ["A Bader charge is not an oxidation state: in a salt it's usually smaller, and in an alloy it also counts how the atoms share the space.", "Our own script averages the atoms' charges, and gives any maximum of the density on a bond between two like atoms of a non-metal or metalloid to those atoms.", "Electrons between the atoms, as in an electride, count as an atom's unless the density has a maximum there.", "The remaining notes are on the crystal's structure and ground state.", "r²SCAN+U can choose the wrong magnetic order, or give one to a crystal that really has none."], "caution": "The crystal's structure or ground state is in some doubt; see the notes after the results.", "values": {"mean_charges_e": {"Sr": 1.62, "Mn": 2.03, "Al": 2.6, "O": -1.31}, "mean_basin_volumes_Å3": {"Sr": 14.6, "Mn": 6.4, "Al": 3.1, "O": 11.8}}, "structure": {"cell": {"a": 7.601}, "sites": [["Sr", "8c", 0.25, 0.25, 0.25], ["Mn", "4a", 0, 0, 0], ["Al", "4b", 0.5, 0.5, 0.5], ["O", "24e", 0.2496, 0, 0]], "relaxed_in": "r²SCAN+U (U = 1.7 eV on Mn)", "starting_structure": "a calculated one from the Alexandria database"}, "ground_state": {"method": "r²SCAN+U", "program": "our DFT code", "energy_above_hull_meV_per_atom": 43, "magnetic_order": "ferromagnetic"}, "notes_on_the_results": {"notes": ["The remaining notes are on the crystal's structure and ground state.", "The Mn ions lie on a symmetry axis and, by a rough count from the net moment, may have their d level partly filled. Uniform strains that split it led to no clearly lower state, but no run started from a Jahn–Teller distortion that alternates from ion to ion. So r²SCAN+U could have missed a gap that needs such a distortion, or an order of the orbitals or charges.", "The crystal comes out as a metal with its U, which suits insulators: a U favours moments, and an order of charges or orbitals that would open a gap can be missed."]}, "run_times": {"this_property": ["Our DFT code, r²SCAN+U single point with Bader charges (10 atoms, 1,024 k-points, spin-polarised): 29 s on 4 vCPUs (AMD EPYC)."]}}